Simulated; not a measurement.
{"formula": "MgB3O3(OH)5·5H2O", "space_group": "P-1", "property": "spin–orbit splittings at the band edges", "method": {"name": "r²SCAN with spin–orbit coupling", "program": "dft", "known_error": "In our tests on 11 semiconductors with no atom heavier than tellurium, r²SCAN's split-off energies were typically 5% under the measured ones (in Carrier and Wei, arXiv:cond-mat/0403409), while its gaps are usually too narrow, and its spin splittings have had only one test against measurement (Sakano et al., arXiv:1205.3005)."}, "notes": ["The bands, and so the gap, were made self-consistent with spin–orbit coupling, with no atom moved.", "The crystal has an inversion, which with time reversal keeps every level twofold, so no band's spins are split.", "Coordinates of k are in the reciprocal axes of the conventional cell.", "The remaining notes are on the crystal's structure and ground state.", "The gap in r²SCAN+rVV10 is typically 20 to 30% too narrow, by our tests."], "caution": "The crystal's structure or ground state is in some doubt; see the notes after the results.", "values": {"r²SCAN_gap_without_the_coupling_eV": 5.83, "r²SCAN_gap_with_the_coupling_eV": 5.83, "valence_top_at": "near k = (−0.5, 0.42, 0.17)", "conduction_bottom_at": "Γ", "valence_spin_splitting_meV": 0, "valence_spin_splitting_coefficient_α_eV_Å": 0, "conduction_spin_splitting_meV": 0, "conduction_spin_splitting_coefficient_α_eV_Å": 0}, "structure": {"cell": {"a": 6.376, "b": 8.246, "c": 10.442, "alpha": 105.74, "beta": 99.14, "gamma": 109.23}, "sites": [["Mg", "2i", 0.1959, 0.3463, 0.2689], ["H", "2i", 0.0292, 0.2969, 0.4659], ["H", "2i", 0.0419, 0.7227, 0.19], ["H", "2i", 0.0818, 0.0179, 0.8743], ["H", "2i", 0.1364, 0.5468, 0.7599], ["H", "2i", 0.1461, 0.9044, 0.4017], ["H", "2i", 0.1737, 0.2508, 0.7664], ["H", "2i", 0.1826, 0.7269, -0.0005], ["H", "2i", 0.1948, 0.0272, 0.1647], ["H", "2i", 0.2294, 0.2285, 0.4788], ["H", "2i", 0.2441, 0.5227, 0.0819], ["H", "2i", 0.2898, 0.3373, 0.0294], ["H", "2i", 0.3176, 0.6882, 0.4536], ["H", "2i", 0.3769, 0.5336, 0.616], ["H", "2i", 0.4053, 0.1216, 0.028], ["H", "2i", 0.4239, 0.7056, 0.3281], ["B", "2i", 0.3063, 0.9833, 0.6027], ["B", "2i", 0.3521, 0.7678, 0.7265], ["B", "2i", 0.4958, 0.8836, 0.1456], ["O", "2i", 0.0491, 0.2897, 0.7427], ["O", "2i", 0.0744, 0.0721, 0.1825], ["O", "2i", 0.1431, 0.6681, 0.7641], ["O", "2i", 0.1937, 0.3327, 0.4697], ["O", "2i", 0.213, 0.3999, 0.0875], ["O", "2i", 0.2434, 0.0151, 0.4826], ["O", "2i", 0.2574, 0.7417, 0.0927], ["O", "2i", 0.2658, 0.809, 0.6001], ["O", "2i", 0.3331, 0.6186, 0.3661], ["O", "2i", 0.3612, 0.1552, 0.9468], ["O", "2i", 0.4063, 0.1318, 0.7217], ["O", "2i", 0.4754, 0.6493, 0.6907], ["O", "2i", 0.4902, 0.0637, 0.1655]], "relaxed_in": "r²SCAN+rVV10", "starting_structure": "a calculated one from the Materials Project"}, "ground_state": {"method": "r²SCAN+rVV10", "program": "dft", "energy_above_hull_meV_per_atom": 0, "magnetic_order": "none"}, "notes_on_the_results": {"notes": ["Without the coupling, neither edge is a threefold level that lies clear of the other bands, so no split-off energy is given.", "The remaining notes are on the crystal's structure and ground state.", "Learned potentials relaxed some other structures of this formula and put them higher, and DFT didn't calculate them, so one may still be lower."]}, "run_times": {"this_property": ["r²SCAN single point, 2 runs (64 atoms): 9 s (24 k-points) and 24 s (96 k-points) on 16 vCPUs (AMD EPYC).", "r²SCAN single point with band energies, 2 runs (64 atoms, 24 k-points): 14 s (bands at 29 k-points) and 24 s (bands at 90 k-points) on 16 vCPUs (AMD EPYC).", "r²SCAN+SOC single point with band energies (64 atoms, 24 k-points, with a search for the band edges over many further k-points): 27 s on 16 vCPUs (AMD EPYC).", "Together these used 26 vCPU-minutes."]}}